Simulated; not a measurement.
{"material": "amorphous Sn₅₀In₂₅Zn₂₅ oxide", "family": "amorphous oxide semiconductors", "design": {"base": "Sn", "second": "Zn", "second_percent": 25, "third": "In", "third_percent": 25, "fourth": null, "fourth_percent": 0}, "nominal_atomic_percent": {"In": 9.52, "O": 61.9, "Sn": 19.05, "Zn": 9.52}, "method": "The learned potential PET-MAD-S 1.6 cooled 6 melts of about 100 atoms (starting temperature 3600 to 4000 K) at 80 to 88 K/ps, with its pressure corrected to DFT's, to 45% of their starting temperature, and then to 300 K in a few ps. r²SCAN+rVV10 then relaxed each glass's atoms and volume at 0 K. Springs kept the hot anions from pairing. So fast a quench leaves more disorder than a real glass has, and the composition may really crystallise or unmix. VASP then calculated the cells in r²SCAN+rVV10 at one k-point, without spin. A cell counts as relaxed if no force is over 0.15 eV/Å. A learned potential proposes how the ions follow a strain or a field, and directions in which it slides are pinned. That can leave one cell's modulus a fifth too high. The moduli are Voigt's averages, an upper bound. Neighbours are counted within 1.32 times the cation's usual distance to its three nearest anions, and their means are over the cations. The mean bond length averages each kind of bond's median. The formation energy is from the elements' crystals and molecules, whose runs had their own cutoff and k-meshes, with no correction. The electrons' responses are plain r²SCAN's. ε∞ is from our DFT code, by perturbation theory on a 3×3×3 mesh, with the cells as VASP had relaxed them. The ions' part of κ is VASP's, with Born charges from a finite field at one k-point. The spectrum is VASP's, of independent electrons on a 3×3×3 mesh, with the empty bands raised by HSE06's shift. Tauc's line is fitted where α is 30,000 to 200,000 per cm, and no gap is given where it ends well below the cells' lowest transitions. The index is at 633 nm, from our DFT code's ε∞, with that spectrum's dispersion.", "check_against_measurements": {"summary": "Against measurements on dense films and bulk glasses of oxides and oxynitrides, this method's mean error, and its root-mean-square error in a change, were: density 1% low and 5% (45 cases); Young's modulus 18% low and 21% (29 cases); index 1% high and 3% (34 cases); dielectric constant κ 3% low and 37% (76 cases); Tauc gap 13% low and 23% (31 cases, and 1 with no value). Over amorphous materials of all sorts, they were 1% high and 2% for 50 bond lengths, and 1% high and 13% for 53 coordination numbers. No formation energy or thermal conductivity was compared. Those cases had ε∞ from VASP's finite field at one k-point, so the index and κ with our DFT code's ε∞ haven't been compared with measurements.", "properties": {"density": {"bar": "met", "least_change_taken_as_resolved": "12%"}, "Young's modulus": {"bar": "missed, with an error in a change of 21% (23% among films), against a bar of 11% and 64% for predicting no change", "least_change_taken_as_resolved": "26%"}, "refractive index": {"bar": "missed, with an error in a change of 4.1% among films, against a bar of 3.5% and 19% for predicting no change", "least_change_taken_as_resolved": "7%"}, "dielectric constant κ": {"bar": "missed, with an error in a change of 37% (45% among films), against a bar of 15% and 90% for predicting no change", "least_change_taken_as_resolved": "57%"}, "mean bond length": {"bar": "missed, with an error in a change of 2.7% among films, against a bar of 2% and 22% for predicting no change", "least_change_taken_as_resolved": "4%"}, "mean coordination number": {"bar": "missed, with an error in a change of 13% (15% among films), against a bar of 10% and 69% for predicting no change", "least_change_taken_as_resolved": "17%"}}}, "density_g_per_cm3": {"mean": 6.426, "standard_error": 0.052, "cells": 6}, "youngs_modulus_gpa": {"mean": 102.106, "standard_error": 5.76, "cells": 6}, "refractive_index": {"mean": 2.149, "standard_error": 0.005, "cells": 4}, "static_dielectric_constant": {"mean": 15.949, "standard_error": 0.48, "cells": 4}, "tauc_gap_ev": {"mean": 2.147, "standard_error": 0.024, "cells": 4}, "mean_coordination": {"mean": 5.441, "standard_error": 0.048, "cells": 6}, "mean_bond_length_angstrom": {"mean": 2.077, "standard_error": 0.003, "cells": 6}, "formation_energy_ev_per_atom": {"mean": -1.713, "standard_error": 0.007, "cells": 6}, "reuss_lower_bound_on_youngs_modulus_gpa": 77.733, "neighbours": {"In": {"O": {"number": 5.586, "median_distance_angstrom": 2.158}}, "O": {"In": {"number": 0.871, "median_distance_angstrom": 2.158}, "Sn": {"number": 1.755, "median_distance_angstrom": 2.057}, "Zn": {"number": 0.723, "median_distance_angstrom": 2.028}}, "Sn": {"O": {"number": 5.728, "median_distance_angstrom": 2.057}}, "Zn": {"O": {"number": 4.719, "median_distance_angstrom": 2.028}}}, "spectrum": {"note": "Near and below the gap it includes the defect states that so fast a quench leaves.", "photon_energy_ev": [1.1, 1.6, 2.1, 2.6, 3.1, 3.6, 4.1, 4.6, 5.1], "epsilon_2": [0.0, 0.0, 0.034, 0.172, 0.446, 0.754, 1.076, 1.319, 1.558]}, "notes_on_the_results": {"remarks": ["HSE06's highest filled and lowest empty levels at Γ, which may be a defect's, lie 2.08, 2.05, 2.12, 2.05 eV apart in the cells. It puts the six levels on each side of the gap 1.15 eV further apart, on average, than r²SCAN does.", "Tauc's line is fitted to the cells' mean r²SCAN spectrum of independent electrons, raised by that much, where α is 30,000 to 200,000 cm⁻¹. α first reaches 10,000 cm⁻¹ at 2.60 eV and 100,000 cm⁻¹ at 4.15 eV.", "The cells' own indices are 2.149, 2.136, 2.155, 2.156, and those cells' mean density is 6.459 g/cm³."]}, "run_times": ["r²SCAN response to a field in our DFT code, 4 runs (97 to 102 atoms): 27 to 37 s each on one H100."]}